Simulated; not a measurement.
{"formula": "ZrTiMoRh", "space_group": "P4mm", "property": "Bader charges", "method": {"name": "r²SCAN, with Bader's analysis of the density", "program": "our DFT code", "known_error": "In our tests on over 100 crystals, our DFT code's and VASP's mean charges of an element differed by 0.01 e in the median, and by about 0.3 e at most, in perchlorates, where our DFT code's match a calculation with all the electrons."}, "notes": ["A Bader charge is not an oxidation state: in a salt it's usually smaller, and in an alloy it also counts how the atoms share the space.", "Our own script averages the atoms' charges, and gives any maximum of the density on a bond between two like atoms of a non-metal or metalloid to those atoms.", "Electrons between the atoms, as in an electride, count as an atom's unless the density has a maximum there."], "values": {"mean_charges_e": {"Zr": 1.31, "Ti": 1.25, "Mo": -1.09, "Rh": -1.48}, "mean_basin_volumes_Å3": {"Zr": 13.7, "Ti": 10.4, "Mo": 20.9, "Rh": 21.5}}, "structure": {"cell": {"a": 3.209, "c": 6.461}, "sites": [["Zr", "1a", 0, 0, 0], ["Ti", "1a", 0, 0, 0.496], ["Mo", "1b", 0.5, 0.5, 0.266], ["Rh", "1b", 0.5, 0.5, 0.741]], "relaxed_in": "r²SCAN", "starting_structure": "a calculated one from the Alexandria database"}, "ground_state": {"method": "r²SCAN", "program": "our DFT code", "energy_above_hull_meV_per_atom": 74, "magnetic_order": "none"}, "run_times": {"this_property": ["Our DFT code, r²SCAN single point with Bader charges (4 atoms, 3,150 k-points): 25 s on 4 vCPUs (AMD EPYC)."]}}